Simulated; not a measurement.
{"material": "amorphous Ga₁₇Se₅₅Te₂₈", "nominal_atomic_percent": {"Ga": 17.0, "Se": 55.0, "Te": 28.0}, "how_its_cells_were_made": "A learned potential (a NEP) cooled 6 melts of about 100 atoms (starting temperature 1200 K) at 0.7 K/ps, under 0.3 GPa, and another, PET-MAD, annealed them. VASP, in r²SCAN+rVV10 without spin, then relaxed each glass's atoms and volume at 0 K. The melts were cooled under a load, which was chosen to bring six trial glasses near their measured densities. So fast a quench leaves more disorder than a real glass has, and the composition may really crystallise or unmix.", "cell": "Number 3 of 6. One cell's values scatter about the glass's.", "atoms_in_the_cell": {"Ga": 16, "Se": 53, "Te": 27}, "structure": {"method": "A learned potential's quench, last relaxed in r²SCAN+rVV10 by our DFT code.", "cubic_cell_side_angstrom": 14.236, "positions_angstrom": {"Ga": [[0.47, 1.58, 5.05], [6.96, 4.87, 12.13], [14.12, 10.27, 2.3], [1.16, 7.74, 4.43], [13.2, 10.49, 9.6], [4.72, 1.09, 2.32], [12.33, 10.2, 4.85], [12.32, 13.74, 2.98], [3.96, 2.5, 5.71], [1.44, 8.05, 8.67], [1.87, 13.27, 2.7], [1.45, 1.89, 8.61], [4.52, 12.11, 0.77], [10.21, 11.07, 7.97], [9.42, 12.39, 4.91], [3.48, 13.57, 6.02]], "Se": [[0.92, 0.24, 10.39], [11.86, 12.6, 5.08], [10.04, 1.66, 5.07], [9.75, 3.22, 10.11], [8.85, 0.22, 3.56], [4.89, 0.67, 11.11], [0.65, 3.89, 13.86], [3.04, 7.2, 13.02], [13.72, 1.82, 7.27], [3.55, 1.11, 7.71], [8.8, 6.25, 11.35], [13.26, 6.63, 4.23], [0.14, 4.77, 1.67], [2.79, 12.28, 13.16], [14.04, 6.72, 9.86], [11.39, 4.76, 13.33], [10.27, 13.77, 1.69], [11.95, 9.32, 2.61], [5.29, 4.36, 6.43], [13.99, 12.61, 1.62], [12.02, 12.38, 8.87], [11.63, 4.33, 9.25], [2.95, 7.62, 2.82], [8.17, 11.07, 3.28], [1.92, 4.11, 9.38], [0.86, 10.29, 8.24], [11.47, 8.82, 12.28], [8.25, 6.39, 9.05], [4.3, 11.55, 6.95], [7.26, 2.59, 12.84], [6.05, 13.88, 0.98], [2.44, 1.1, 1.61], [13.16, 1.72, 3.2], [5.58, 3.32, 2.42], [3.38, 11.48, 2.76], [1.56, 9.4, 0.87], [8.36, 5.07, 3.8], [5.14, 0.57, 4.69], [8.43, 2.88, 0.64], [3.68, 7.69, 9.38], [13.99, 1.62, 13.72], [5.6, 12.73, 10.61], [4.54, 6.36, 4.12], [2.06, 3.29, 4.55], [1.25, 13.51, 5.06], [9.08, 10.05, 9.85], [0.56, 10.12, 4.67], [8.49, 12.43, 7.04], [5.73, 10.07, 0.35], [5.55, 4.58, 10.19], [2.02, 6.8, 6.54], [10.09, 13.01, 11.39], [11.06, 9.22, 6.61]], "Te": [[7.58, 8.66, 3.66], [3.73, 9.15, 11.45], [3.48, 3.72, 11.37], [10.55, 3.68, 3.38], [10.8, 2.37, 14.1], [11.03, 4.57, 6.73], [11.96, 5.85, 1.33], [13.31, 1.81, 11.28], [3.51, 11.79, 9.36], [13.7, 4.66, 5.91], [9.62, 0.99, 8.77], [4.07, 4.31, 0.61], [2.83, 0.51, 12.74], [5.9, 6.21, 14.11], [0.55, 7.79, 13.34], [8.1, 13.47, 12.91], [7.2, 8.7, 8.83], [6.95, 1.31, 8.34], [9.37, 6.98, 5.29], [13.45, 10.48, 12.42], [9.92, 10.15, 0.61], [4.44, 7.77, 6.21], [11.96, 12.89, 13.12], [8.89, 7.71, 1.09], [7.5, 3.21, 6.42], [7.63, 10.64, 13.01], [11.9, 8.13, 9.78]]}}, "density": {"method": "The volume that VASP's r²SCAN+rVV10 gave after the learned potential's quench.", "known_error": "It was about 4% under the measured density in 32 chalcogenide glasses and films.", "g_per_cm3": 5.03}, "thermal_conductivity": {"method": "Calculated by the harmonic theory of Allen and Feldman, in r²SCAN+rVV10 without spin, by our plane-wave PAW DFT code. That relaxed the cell's atoms again at its volume, to 0.003 eV/Å, and found its force constants by perturbation theory, at 420 eV and Γ. They were interpolated to 4×4×4 wavevectors. The long-ranged forces of the Born charges are left out in this cell, where the filled and empty levels at that k-point, which may be a defect's, lie within 0.5 eV, and the levels there are smeared by 0.05 eV. A mode's diffusivity sums its couplings to the others by the heat flux, and we gave that sum's delta function a Gaussian's standard deviation of 0.35 meV, which is four spacings of the lower half of the modes. The modes have Bose–Einstein statistics, and the structure is frozen at every temperature. Anharmonicity, the long free paths of sound waves, any electrons' heat and a film's interfaces are left out.", "known_error": "It usually reads low, and it failed its check on changes. For about 35 chalcogenide glasses and films at room temperature, it gave a median of about 0.75 of the measured value, and 0.6 to 1.15 for eight in ten. Most bulk selenides read about 0.7, as did Ge₂Sb₂Te₅, the best-measured film, while one laboratory's films and two Te-rich glasses mostly read high. It followed the changes among bulk Ge–Ga–Se glasses, but among like tellurides it did worse than assuming none. Other temperatures are unchecked, and many such glasses soften or crystallise below 600 K.", "at_300_k_w_per_m_k": 0.149, "along_x_y_and_z_at_300_k_w_per_m_k": [0.144, 0.148, 0.156], "by_temperature_w_per_m_k": {"100 K": 0.138, "150 K": 0.144, "200 K": 0.147, "250 K": 0.149, "300 K": 0.149, "400 K": 0.15, "500 K": 0.15, "600 K": 0.151}}, "run_times": ["r²SCAN+rVV10 relaxation, perturbation theory and Allen–Feldman sums in our DFT code (96 atoms): 3,162 s on 16 vCPUs (AMD EPYC)."]}